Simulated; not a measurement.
{"film": "amorphous In–Mg oxide (In:Mg = 5:1)", "defect": "an oxygen vacancy", "series": "Oxygen vacancies in amorphous In–Mg oxide (In:Mg = 5:1), from site to site", "method": "Plane-wave PAW DFT in our DFT code, at the one k-point (¼, ¼, ¼) and at the film's own fixed lattice. r²SCAN found the structures, with the middle of a smooth cutoff at 330 eV in the searches and then at 540 eV. HSE06, DD-PBE0 and HISS are single points at those structures, at 510 eV. DD-PBE0 has 1/ε∞ = 0.254 of exact exchange, by the film's calculated ε∞, and HISS is a double range-separated hybrid. An even number of electrons was relaxed without spin, and then tested for a lower magnetic state in r²SCAN, but in the hybrids only at saddles with a narrow gap. \"HSE06, relaxed\" is no single point, but has each structure converged again in HSE06. At each charge DFT relaxed starting structures about the site, and for a full shell that stayed there a learned potential proposed more. The lowest form at the site was taken, which needn't be the lowest in the cell. Where hops were searched, it then settled, step by step, into any lower minimum that it reaches with its electrons kept, either over less than 0.2 eV or, if that minimum is no hop away, by a way no higher than its lowest hop. Values are for the settled form unless they say otherwise. A vacancy lies at that O site of the perfect film which is left over when all O are matched to those by the least movement, so it can move while trapped electrons stay on some of the same metals. An ionised one often settles at another site, and its main level then includes that move. Annealing, which wasn't done, would let an ionised one find lower sites and the glass close up further about it, and so raise its levels. Where no other start held two electrons, some moved metals or an O by 1 to 3 Å to make room for them, and how fast such a form arises is unknown. A formation energy has the Fermi level at the conduction edge, counts O from ½O₂ and H from ½H₂ at rest, and has Kumagai and Oba's correction for a charge's images. A level (q/q′) is the Fermi level at which those charges tie. Levels are counted from the same method's conduction edge in the perfect cell, with its atoms at rest, so a negative one is in the gap and a positive one in the band. That edge is at Γ, from a 2×2×2 mesh. Electrons that spread over more than a quarter of the atoms are the band's, and give no value. Atoms' shares and charges, lengths and harmonic wavenumbers are r²SCAN's. A free energy adds the ideal gas and three modes for each atom that comes or goes, and no other change in the film's vibrations or edges. To see whether the glass itself had relaxed, each full shell's form was undone, with any missing O put back in the best of up to 25 holes. A form one hop away wasn't, and may include such a gain. It's the end of one of the lowest few hops, and others may end lower. A metal counts as bonded to O and to H within 2.65 and 2.45 Å for In and 2.65 and 2.45 Å for Mg. A bond to O is broken or made if it passes that by 0.15 Å on both sides. Coordinates are in Å from the O, the vacant site, the H or the middle of two H.", "film's_making": "The film is modelled by 6 cubic and periodic cells of 145 atoms, with no surface and no hydrogen of their own. They're fully oxidised (In at +3, Mg at +2), so no cation dopes them, and they have no carriers. A learned potential cooled each from a melt, at 30 K/ps from 1,900 to 700 K, at no pressure. Its cations began mixed at random, and cells so small can't show whether they would separate. 2 more of this film's cells were dropped for beginning to crystallise. r²SCAN relaxed the cells to zero pressure, though a cube keeps a shear stress, mostly of 1 to 2 GPa, and aged them: it put a vacancy (neutral, and +2) or a proton at each O, or a hydride beside each metal atom, relaxed, undid that and relaxed again, and kept forms that were over 0.04 eV lower with no O–O or metal–metal bond. A wider search can still find lower ones. A sputtered or ALD film isn't made so, and its structure may differ.", "known_errors": "A random sample of defects was repeated, across some tens of amorphous oxides of In or Sn with various other cations. At the same structures, 34 r²SCAN levels differed in VASP by 0.03 eV, and 70 formation energies by 0.05 (root mean squares; 2 and 4% of the gap). From each method's conduction edge, 136 levels lay on average 0.53 eV higher in r²SCAN than in the RPA with G₀W₀'s edge, and 0.38 higher in HSE06 (20 and 14% of G₀W₀'s gap). DD-PBE0's and HISS's differed from the RPA's by 2 and 4% of it (root mean squares), though their gaps are 19 and 23% wider. None of those was a one-electron level, or that of a hydroxyl's own search. The following tests are of the same methods in amorphous In–Ga–Zn oxides, and not in this film. At 34 sites r²SCAN's search was repeated with twice the effort and another seed. Of their 60 forms, 49 kept their energy within 0.05 eV. Seven came out lower, by up to 0.4 eV (about 30% of r²SCAN's gap), and four higher, by up to 0.75. Forms in five compositions were relaxed again in cells eight times as large, in r²SCAN at the lower cutoff and with no new search. Some bare vacancies then gave their electrons to the band, and fell by 0.4 to 1.5 eV (30% of r²SCAN's gap or more), so the small cell can hold forms that a film wouldn't. They were all three neutral ones whose filled level lay within 0.3 eV of the conduction edge, three of 13 from there to 0.7, and seven of nine at +1 within 0.6, but none of 13 deeper forms. With electrons kept at the defect, 39 levels moved by 0.05 eV (root mean square; 4% of that gap), and 81 formation energies by 0.06, but 20 others, in which more than five atoms move over 0.5 Å, by 0.18 (15%). Where the ionised vacancy barely stays at its site, how far it settles depends on the search. ", "lab_check": "Nothing that this method gives for defects in this film has been checked against measurements. Against six measured amorphous oxides with Sn or Mg, HSE06's gaps were on average 31% too narrow, and HISS's and DD-PBE0's 12 and 15% off (root mean squares). What follows is of the same method in oxides of In, Ga and Zn alone. We found no measured thermodynamic level or formation energy of this defect in an amorphous film, so those and their trends with composition are unchecked. In crystalline ZnO, each method makes the vacancy deep, with no stable +1 charge, as is observed. Its filled level's depth there was 32% (1.0 eV) less than its absorption peak's energy in HSE06, which misses our bar of 0.8 eV, and 9 to 11% less in DD-PBE0 and HISS. With no bar set, 53 neutral vacancies' filled levels in amorphous InGaZnO₄ were compared with the mean optical depths of states in two sorts of transistor, which were put down to vacancies only by comparison with DFT. On average HSE06's were 17 and 31% too shallow, DD-PBE0's 36 and 13% too deep, and HISS's within 15%. HSE06's gap of amorphous InGaZnO₄ is 21% under measured ones, and DD-PBE0's and HISS's are 8 to 9% over.", "cell": {"atoms": "In50 Mg10 O85", "side_Å": 12.37, "film's_density_g/cm³": 6.47}, "site": "cell 2, site 135 (In2Mg), an O that was chosen at random, apart from its cell's others", "that_O_in_the_perfect_film": {"its_metals_(and_how_many_O_each_has)": "Mg at 2.02 Å (5 O), In at 2.10 Å (5 O), In at 2.18 Å (6 O)", "Bader_charge_e": -1.4, "electron's_potential_energy_over_the_mean_at_O_eV": 0.6, "atoms_within_3.5_Å_xyz": "O 0.00 0.00 0.00; Mg -1.41 -0.03 -1.44; In 0.21 0.78 1.94; In 1.64 0.91 -1.12; In 1.60 -2.11 0.35; O 0.05 0.47 -2.74; O 1.65 -0.86 2.09; O 2.25 -1.10 -1.39; O -2.68 -0.99 -0.34; O 0.60 2.79 -1.30; O -0.76 2.60 1.61; O 0.32 -3.02 -1.11; O 2.88 1.51 0.56; O -2.45 1.76 -1.52; O -1.51 0.19 3.01; In 0.52 -1.72 -2.89; In -1.77 -2.93 -0.54"}, "cell's_gap_eV": {"r²SCAN": 1.14, "HSE06": 2.05, "DD-PBE0": 2.78, "HISS": 2.94, "HSE06, relaxed": 2.12}, "calculated_static_permittivity_in_the_correction": 14.6, "charges": [{"charge": "+2", "starting_structures": "27, of which 11 went to another place or bonding", "has_settled_at_another_O_site": {"its_metals_(and_how_many_O_each_has)": "In at 2.14 Å (5 O), In at 2.18 Å (5 O), In at 2.19 Å (6 O), In at 2.27 Å (6 O)", "Bader_charge_e": -1.29, "electron's_potential_energy_over_the_mean_at_O_eV": 0.18}, "from_the_chosen_site_Å": 2.79, "film's_change": {"furthest_move": "O by 1.93 Å", "move_over_0.5_Å": "1 O and 1 Mg", "bonds_broken": "4 In–O", "bonds_made": "4 In–O and 1 Mg–O"}, "atoms_within_3.5_Å_xyz": "O -0.98 0.59 -1.55; In 0.03 -1.29 -1.85; In -1.51 1.78 0.00; O -0.51 -2.33 -0.16; O 2.57 -0.29 0.16; In 1.95 1.73 0.27; O 0.07 2.39 1.15; In -0.32 -1.94 1.89; O 0.47 -0.20 2.77; O 1.41 2.39 -1.60; O 1.81 -2.44 1.69; O -3.18 1.06 0.99", "formation_energy_eV": {"r²SCAN": 1.53, "HSE06": 1.44, "DD-PBE0": 2.1, "HISS": 2.3, "HSE06, relaxed": 1.51}, "of_which_the_images'_correction_in_r²SCAN_eV": 0.29, "formation_energy_at_the_chosen_site,_before_it_settles_eV": {"r²SCAN": 1.55, "HSE06": 1.42, "DD-PBE0": 2.08, "HISS": 2.31, "HSE06, relaxed": 1.45}, "to_add_for_a_free_energy_eV": {"for its O, against 0.2 bar of O₂": {"100 °C": -0.38}}}, {"charge": "+1", "starting_structures": "1, of which 1 gave electrons to the conduction band", "no_form": "r²SCAN found none here, and the hybrids weren't tried."}, {"charge": "0", "starting_structures": "52, of which 48 gave electrons to the conduction band and 4 went to another place or bonding", "no_form": "r²SCAN found none here, and the hybrids weren't tried."}], "level_(+2/0)_from_the_conduction_edge_eV": "None was found: in r²SCAN no starting structure held further electrons at the defect while that stayed at its site, so there it's a shallow donor.", "note_on_the_runs": "A run of rough relaxations has up to four, with the time of all and the steps of the longest.", "run_times": ["rough r²SCAN relaxations of a search, in our DFT code, 32 runs (144 to 145 atoms): 71 to 1,393 s each on 4 vCPUs (AMD EPYC, Intel Xeon).", "relaxations with a learned potential, and not DFT (144 atoms): 6 s on one shared H100.", "r²SCAN relaxation and single point, in our DFT code, 3 runs (144 to 145 atoms): 245 to 510 s each on 8 vCPUs (Intel Xeon).", "single points in HSE06, DD-PBE0, HISS, with the search for lower states, in our DFT code, 3 runs (144 to 145 atoms): 39 to 51 s each on one H100.", "HSE06 relaxation and single point, in our DFT code, 3 runs (144 to 145 atoms): 19 to 22 s each on one H100.", "the molecule O₂ in each method, in our DFT code (2 atoms): 59 s on one H200.", "r²SCAN force constants by finite differences, in our DFT code (145 atoms): 447 s on 8 vCPUs (Intel Xeon).", "single points in r²SCAN, HSE06, DD-PBE0, HISS, with the search for lower states, in our DFT code (145 atoms): 117 s on one H100.", "single points in HSE06, with the search for lower states, in our DFT code (145 atoms): 35 s on one H100."]}